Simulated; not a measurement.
{"formula": "Ti4SnC2Se", "space_group": "P-6m2", "property": "relaxed structure and formation energy", "method": {"name": "r²SCAN", "program": "dft", "known_error": "On alloys and other crystals with few anions or none in our tests, it missed measured formation enthalpies by 0.05 eV per atom and volumes by 1.5% on average. Its competing phases and elements may have used any of our builds. Put on one zero, their energies agreed within 0.13 meV per atom in nine of ten, but about one magnetic run in fifty ended in another state."}, "notes": ["A learned potential took the relaxation's first steps, and DFT finished it. No distortion of lower symmetry was looked for, except any that an order of spins or orbitals brings, so the crystal may be unstable against one.", "The values with spin–orbit coupling rest on a further run, with no atom moved. All the others leave it out.", "The hull is built from a list of measured and predicted phases of these elements, in the same method. Most of those were relaxed by a learned potential and then loosely by DFT, which in a few left the potential's cell as it was.", "In our tests the cohesive energies of 22 transition metals missed by 0.4 eV per atom on average, and a compound carries its elements' errors in proportion.", "The states at the Fermi level are averaged over about 0.1 eV.", "A label such as Ti1 counts that element's sites, in the structure's order.", "Our list of phases has no other structure of this formula, so none was compared."], "structure": {"cell": {"a": 3.214, "c": 12.681}, "sites": [["Ti", "2g", 0, 0, 0.3557], ["Ti", "2h", "1/3", "2/3", 0.1824], ["Sn", "1a", 0, 0, 0], ["C", "2i", "2/3", "1/3", 0.2676], ["Se", "1d", "1/3", "2/3", 0.5]], "relaxed_in": "r²SCAN", "before_relaxation": {"source": "a calculated one from the Open Quantum Materials Database", "space_group": "P-6m2", "cell": {"a": 3.22, "c": 12.699}, "sites": [["Ti", "2g", 0, 0, 0.3552], ["Ti", "2h", "1/3", "2/3", 0.1819], ["Sn", "1a", 0, 0, 0], ["C", "2i", "2/3", "1/3", 0.2668], ["Se", "1d", "1/3", "2/3", 0.5]]}}, "values": {"formation_energy_eV_per_atom": -1.004, "energy_above_hull_meV_per_atom": 6, "cohesive_energy_eV_per_atom": 5.97, "band_gap_eV": 0.0, "states_at_fermi_level_per_eV_per_atom": 0.42, "unenhanced_sommerfeld_coefficient_mJ_per_K2_per_mol_of_atoms": 0.98, "density_g_per_cm3": 6.05, "volume_Å3_per_atom": 14.18, "magnetic_order": "none", "formation_energy_with_spin_orbit_eV_per_atom": -1.004, "band_gap_with_spin_orbit_eV": 0.0, "states_at_fermi_level_with_spin_orbit_per_eV_per_atom": 0.42, "dimensions_of_bonding": 3, "is_polar": false, "nearest_neighbours_Å": {"Ti–C": 2.15, "Ti–Se": 2.61, "Ti–Sn": 2.97}, "neighbours": {"Ti1": "3 C at 2.17 Å, 3 Se at 2.61 Å and 9 Ti (3 at 2.88 and 6 at 3.21 Å) [TiC₃Se₃ octahedron, angles 76 to 96°]", "Ti2": "3 C at 2.15 Å, 9 Ti (3 at 2.88 and 6 at 3.21 Å) and 3 Sn at 2.97 Å", "Sn": "6 Ti at 2.97 Å and 6 Sn at 3.21 Å [anticuboctahedron]", "C": "6 Ti (3 at 2.15 and 3 at 2.17 Å)", "Se": "6 Ti at 2.61 Å"}, "lowest_mixture_of_other_formulas": [{"formula": "Ti2CSe", "space_group": "P6_3/mmc", "share_of_atoms": 0.5, "formation_energy_eV_per_atom": -1.22, "structure_is_by_analogy": true}, {"formula": "Ti2SnC", "space_group": "P6_3/mmc", "share_of_atoms": 0.5, "formation_energy_eV_per_atom": -0.8, "structure_is_from": "the Materials Project"}], "energy_above_that_mixture_meV_per_atom": 6}, "notes_on_the_results": {"notes": ["Through its 3 C and 3 Se, Ti1 shares a face with 1 Ti, edges with 9 Ti, and corners with 9 Ti (Ti–C/Se–Ti 138 to 179°). Through its 3 C, Ti2 shares edges with 3 Ti, and corners with 9 Ti (Ti–C–Ti 97 to 179°). That count leaves out Sn.", "The formation energy is relative to ω-Ti (lower in r²SCAN than its usual form), grey Sn, graphite and trigonal Se.", "No lower state came from starting with parallel spins."]}, "run_times": {"relaxation_and_ground_state": ["The learned potential PET-MAD, first guess at the structure, which DFT may not use (8 atoms): 18 s on 4 vCPUs (Intel Xeon).", "r²SCAN single point, 5 runs (8 atoms): from 9 s (363 k-points, light settings) to 21 s (900 k-points) on 4 vCPUs (Intel Xeon), summing to 80 s.", "r²SCAN relaxation (8 atoms, 432 k-points, 5 steps): 22 s on 4 vCPUs (Intel Xeon).", "r²SCAN relaxation (8 atoms, 900 k-points, 4 steps): 12 s on 16 vCPUs (Intel Xeon).", "r²SCAN single point with band energies (8 atoms, 432 k-points, bands at 184 k-points): 34 s on 4 vCPUs (Intel Xeon).", "r²SCAN single point with density of states (8 atoms, 243 k-points, 1,944-point k-mesh for the density of states): 24 s on 4 vCPUs (Intel Xeon).", "r²SCAN+SOC single point with density of states (8 atoms, 243 k-points, 1,944-point k-mesh for the density of states): 15 s on 16 vCPUs (Intel Xeon).", "Together these used 19 vCPU-minutes."]}}